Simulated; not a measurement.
{"property": "segregation of a dopant, solute or vacancy to a planar fault", "host": "Cu", "host_structure": "fcc", "fault": "intrinsic stacking fault on (1 1 1)", "guest": "S on a site of Cu", "series": ["Guests on sites of Cu at the intrinsic stacking fault on (1 1 1) in fcc Cu"], "definition": "A segregation energy is that of the cell with the guest at a site, less that with it at the reference, 11.4 Å from the fault's middle. A negative one means that the fault binds the guest.", "method": "r²SCAN in our DFT code, with plane waves and PAW, in a fixed periodic cell of 132 sites, in which the faults lie 23 Å apart and the guest 8.8 Å from its images. The learned potential PET-MAD, which knows no charge, relaxed 15 starts, with the guest or its neighbours pushed off each site. r²SCAN relaxed every atom, from each ideal site, keeping each start's symmetry. The plane waves faded out smoothly about a cutoff of 450 eV, with Gaussian smearing of 0.2 eV, and energies are taken to zero width. It was relaxed on 4×4×1 k-points, and its energy is on 7×7×2. Our DFT code's search for lower electronic states ran on each final structure, on the coarser mesh, and included magnetic ones. PBEsol and RPBE repeated the main sites as single points on r²SCAN's structures, at 360 and 360 eV. The structures were scaled by 0.997 for PBEsol and 1.027 for RPBE, which brings the pure host to that functional's own volume. As one of a random few per cent, r²SCAN's single points were repeated in VASP 6.6.1, at 520 eV and from our DFT code's moments, on the coarser mesh and with our DFT code's change to the finer one added. There is no spin–orbit coupling, and no vibration or temperature. Neighbours are listed out to 3.08 Å, or to 1.22 times the nearest one's distance if that is more.", "known_errors": "No segregation energy has been checked directly. The changes that they imply in an intrinsic fault's energy missed their check against four measured alloys of Cu and Ag, with 5 to 10% of solute: all fell, as measured, but the median error was 75% (8 mJ/m²), and the three of Cu fell too far. Wider or longer cells, or denser k-meshes, moved the energies of ten substitutional solutes in nonmagnetic elemental metals by 0.005 eV (5%) on average, and at most by 0.02. Larger cells weren't tried in compounds. A search with three times the starts and no symmetry changed one of 13 cases drawn at random, none of them an interstitial, by over 0.01 eV. That was Ni in TiN, by 0.06, which can leave its site in several directions. A metal's expansion is an estimate, corrected by the finer mesh's stress and a guessed stiffness, and can differ by 0.05 Å from its relaxed structure's.", "segregation_energy_on_the_site_nearest_the_fault's_middle_eV": {"r2SCAN": -0.145, "PBEsol": -0.146, "RPBE": -0.112, "r2SCAN in VASP": -0.142}, "agreement": "The methods agree on the sign. They span 0.034, or 25% of their mean size.", "sites": [{"height_ang": -1.04, "segregation_energy_eV": {"r2SCAN": -0.145, "PBEsol": -0.146, "RPBE": -0.112, "r2SCAN in VASP": -0.142}, "r2SCAN": {"without_the_guest": {"stacking": "hexagonal", "neighbours_ang": "9 Cu at 2.529, 3 Cu at 2.535", "bader_charge_e": 0.0}, "neighbours_ang": "3 Cu at 2.524, 6 Cu at 2.560, 3 Cu at 2.608", "move_off_the_site_ang": 0.06, "bader_charge_e": -0.75, "segregation_on_the_coarser_mesh_eV": -0.136}}, {"height_ang": -3.1, "segregation_energy_eV": {"r2SCAN": -0.07, "PBEsol": -0.071, "RPBE": -0.053, "r2SCAN in VASP": -0.069}, "r2SCAN": {"without_the_guest": {"stacking": "cubic", "neighbours_ang": "12 Cu at 2.528", "bader_charge_e": 0.0}, "neighbours_ang": "3 Cu at 2.513, 6 Cu at 2.557, 3 Cu at 2.624", "move_off_the_site_ang": 0.07, "bader_charge_e": -0.75, "segregation_on_the_coarser_mesh_eV": -0.068}}, {"height_ang": -5.17, "segregation_energy_eV": {"r2SCAN": 0.0}, "r2SCAN": {"without_the_guest": {"stacking": "cubic", "neighbours_ang": "12 Cu at 2.528", "bader_charge_e": 0.0}, "neighbours_ang": "9 Cu at 2.556, 3 Cu at 2.578", "move_off_the_site_ang": 0.01, "bader_charge_e": -0.75, "segregation_on_the_coarser_mesh_eV": -0.016}}, {"height_ang": -9.3, "segregation_energy_eV": {"r2SCAN": 0.002}, "r2SCAN": {"without_the_guest": {"stacking": "cubic", "neighbours_ang": "12 Cu at 2.528", "bader_charge_e": 0.0}, "neighbours_ang": "6 Cu at 2.557, 6 Cu at 2.567", "move_off_the_site_ang": 0.0, "bader_charge_e": -0.75, "segregation_on_the_coarser_mesh_eV": 0.003}}, {"height_ang": 11.36, "role": "the reference", "stands_at_eV": 0.0, "r2SCAN": {"without_the_guest": {"stacking": "cubic", "neighbours_ang": "12 Cu at 2.528", "bader_charge_e": 0.0}, "neighbours_ang": "6 Cu at 2.557, 6 Cu at 2.566", "move_off_the_site_ang": 0.0, "bader_charge_e": -0.75}}], "change_in_the_fault's_energy_for_each_percent_of_those_sites_mJ_per_m2": {"about": "It's an estimate for dilute guests spread at random, with no segregation. One part sums the energies on the 6 atomic planes of Cu nearest the fault, and is uncertain by about 0.9, from the reference alone. The other is from the fault's own stress, as each per cent changes the lattice by +0.117%, taken as alike along all axes.", "r2SCAN": -12.1, "its_parts": {"from_the_sites": -12.5, "from_the_lattice": 0.4}}, "relaxation_volume_at_the_reference_from_the_cell's_pressure_r2SCAN_ang3": 4.0, "clean_fault_r2SCAN": {"energy_mJ_per_m2": 50.4, "expansion_along_the_normal_ang": 0.01, "volume_for_each_site_ang3": 11.43}, "perfect_crystal_r2SCAN": {"space_group": "Fm-3m (225)", "unstrained_cell_to_which_the_indices_refer": {"a_ang": 3.576, "b_ang": 3.576, "c_ang": 3.576, "alpha": 90.0, "beta": 90.0, "gamma": 90.0}, "bulk_modulus_at_fixed_shape_and_sites_GPa": 162}, "structures_r2SCAN": {"about": "The atoms are those nearest the guest, in Å from it, with z along the fault's normal.", "cell_ang": [[7.585, -4.379, 0.0], [0.0, 8.759, 0.0], [0.0, 0.0, 22.719]], "at_a_height_of_-1.04_ang": ["S 0.000 0.000 0.000", "Cu 1.280 0.739 2.046", "Cu 0.000 -1.478 2.046", "Cu -1.280 0.739 2.046", "Cu 1.278 2.217 -0.058", "Cu 2.559 -0.002 -0.058", "Cu -1.281 -2.215 -0.058", "Cu 1.281 -2.215 -0.058", "Cu -2.559 -0.002 -0.058", "Cu -1.278 2.217 -0.058", "Cu 1.277 0.737 -2.151", "Cu 0.000 -1.475 -2.151", "Cu -1.277 0.737 -2.151", "Cu -2.543 -1.468 2.036", "Cu 2.543 -1.468 2.036", "Cu 0.000 2.936 2.036", "Cu -2.542 -1.468 -2.140", "Cu 2.542 -1.468 -2.140", "Cu 0.000 2.935 -2.140", "Cu 0.000 0.000 4.093", "Cu 2.526 2.921 2.027", "Cu 3.792 0.727 2.027", "Cu -1.267 -3.648 2.027", "Cu 1.267 -3.648 2.027", "Cu -3.792 0.727 2.027", "Cu -2.526 2.921 2.027", "Cu 3.790 2.188 -0.057", "Cu 0.000 -4.377 -0.057", "Cu -3.790 2.188 -0.057", "Cu 2.523 2.920 -2.136"], "at_the_reference": ["S 0.000 0.000 0.000", "Cu 1.278 2.214 0.000", "Cu 2.557 0.000 0.000", "Cu -1.278 -2.214 0.000", "Cu 1.278 -2.214 0.000", "Cu -2.557 0.000 0.000", "Cu -1.278 2.214 0.000", "Cu 1.279 0.738 -2.099", "Cu -1.279 -0.738 2.099", "Cu 1.279 -0.738 2.099", "Cu 0.000 -1.476 -2.099", "Cu 0.000 1.476 2.099", "Cu -1.279 0.738 -2.099", "Cu 2.544 1.469 2.085", "Cu -2.544 -1.469 -2.085", "Cu 0.000 -2.938 2.085", "Cu 2.544 -1.469 -2.085", "Cu -2.544 1.469 2.085", "Cu 0.000 2.938 -2.085", "Cu 3.793 2.190 0.000", "Cu 0.000 4.379 0.000", "Cu 3.793 -2.190 0.000", "Cu -3.790 -0.724 2.074", "Cu 2.522 2.920 -2.074", "Cu -2.522 -2.920 2.074", "Cu 3.790 0.724 -2.074", "Cu -1.268 -3.644 -2.074", "Cu 2.522 -2.920 2.074", "Cu 1.268 -3.644 -2.074", "Cu 3.790 -0.724 2.074"]}, "run_times": ["r²SCAN relaxation of the perfect crystal, in our DFT code (1 atoms): 12 s on 8 vCPUs (AMD EPYC).", "r²SCAN relaxation of a fault, with single points of it and of the perfect crystal, in our DFT code (11 atoms): 221 s on 16 vCPUs (AMD EPYC).", "a search of a guest's sites and forms on the learned potential PET-MAD (132 atoms): 76 s on 16 vCPUs (AMD EPYC).", "r²SCAN runs of the wide cell without a guest, in our DFT code, 2 runs (132 atoms): 46 to 160 s each on 16 vCPUs (AMD EPYC).", "r²SCAN relaxation and single point of a guest at one site, in our DFT code, 5 runs (132 atoms): 593 to 1,190 s each on 16 vCPUs (AMD EPYC).", "PBEsol search for the perfect crystal's volume, in our DFT code (1 atoms): 4 s on 8 vCPUs (AMD EPYC).", "PBEsol single points on r²SCAN's structures, in our DFT code, 3 runs (132 atoms): 279 to 475 s each on 16 vCPUs (AMD EPYC).", "RPBE search for the perfect crystal's volume, in our DFT code (1 atoms): 6 s on 8 vCPUs (AMD EPYC).", "RPBE single points on r²SCAN's structures, in our DFT code, 3 runs (132 atoms): 214 to 501 s each on 16 vCPUs (AMD EPYC)."]}